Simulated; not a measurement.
{"series": "Loss of chd from Rh(chd)Z as a neutral molecule, in the gas", "what_changes": "the ligand Z, which stays", "about": "These values are gathered from the members' own records, and the series may have further members that aren't given here. A pair of members is compared in the methods that have both. The methods disagree on it if two put it in opposite orders, each by more than any stated margin, and it's otherwise too close to tell if one is within that margin. Signs are counted likewise. A percentage is null where the mean size is within the margin. Agreement between methods doesn't show that they're right.", "quantities": [{"quantity": "the reaction's enthalpy at 298 K, in kJ/mol", "methods_and_checks": ["Single points, in Gaussian bases, on PBE0-D3(BJ) structures, with shared vibrational and spin–orbit terms. CCSD(T) is in a triple-zeta basis, with MP2's correction to quadruple zeta. A member may never have been made. The check that follows covers only the members that are marked as within it. On 25 measured binding enthalpies of neutral ligands (mostly CO on transition metals, and amines and ethers on group 13), ωB97M-V is off by a mean of 13 kJ/mol (12%), and misses the marks that were set beforehand."], "members": [{"member": "RhCp(chd) (Z = Cp)", "note": "ωB97M-V's reaction energy is 52 kJ/mol below CCSD(T)'s 367 (both electronic), so the main value is unsure.", "ωB97M-V": 305.9, "PBE0-D3(BJ)": 326.5, "r²SCAN-D4": 349.3, "ωB97M(2)": 371.5, "CCSD(T)": 357.9}, {"member": "Rh(MeCp)(chd) (Z = MeCp, methylcyclopentadienyl)", "note": "ωB97M-V's reaction energy is 52 kJ/mol below CCSD(T)'s 373 (both electronic), so the main value is unsure.", "ωB97M-V": 311.8, "PBE0-D3(BJ)": 332.0, "r²SCAN-D4": 354.2, "ωB97M(2)": 377.6, "CCSD(T)": 363.9}, {"member": "Rh(EtCp)(chd) (Z = EtCp, ethylcyclopentadienyl)", "note": "ωB97M-V's reaction energy is 52 kJ/mol below CCSD(T)'s 374 (both electronic), so the main value is unsure.", "ωB97M-V": 312.5, "PBE0-D3(BJ)": 332.1, "r²SCAN-D4": 353.5, "ωB97M(2)": 377.9, "CCSD(T)": 364.2}, {"member": "Rh(C5Me5)(chd) (Z = C5Me5, pentamethylcyclopentadienyl)", "note": "ωB97M-V's reaction energy is 51 kJ/mol below CCSD(T)'s 384 (both electronic), so the main value is unsure.", "ωB97M-V": 324.2, "PBE0-D3(BJ)": 342.1, "r²SCAN-D4": 359.2, "ωB97M(2)": 388.3, "CCSD(T)": 375.0}, {"member": "Rh(allyl)(chd) (Z = allyl, allyl)", "ωB97M-V": 229.2, "PBE0-D3(BJ)": 242.8, "r²SCAN-D4": 259.7, "ωB97M(2)": 265.8, "CCSD(T)": 249.3}, {"member": "Rh(acac)(chd) (Z = acac, acetylacetonato)", "note": "ωB97M-V's reaction energy is 47 kJ/mol below CCSD(T)'s 345 (both electronic), so the main value is unsure. In ωB97M-V, Rh(acac) is a mixture of spins (⟨S²⟩ is 0.20, against 0.00 for a pure singlet), and its energy isn't corrected for that. In ωB97M-V the triplet of Rh(acac) is only 6 kJ/mol higher, which is too little to be sure of its spin.", "ωB97M-V": 288.0, "PBE0-D3(BJ)": 308.4, "r²SCAN-D4": 331.9, "ωB97M(2)": 341.3, "CCSD(T)": 335.0}, {"member": "Rh(hfac)(chd) (Z = hfac, hexafluoroacetylacetonato)", "note": "ωB97M-V's reaction energy is 58 kJ/mol below CCSD(T)'s 360 (both electronic), so the main value is unsure. The methods disagree on the spin of Rh(hfac): the broken-symmetry singlet (a mixture of spins, with ⟨S²⟩ = 0.31 in ωB97M-V) is lower in r²SCAN-D4 and ωB97M(2). Every value is for the triplet.", "ωB97M-V": 292.3, "PBE0-D3(BJ)": 312.7, "r²SCAN-D4": 345.3, "ωB97M(2)": 358.1, "CCSD(T)": 349.9}, {"member": "Rh(iPr-amd)(chd) (Z = iPr-amd, N,N'-diisopropylacetamidinato)", "note": "ωB97M-V's reaction energy is 43 kJ/mol below CCSD(T)'s 348 (both electronic), so the main value is unsure. In ωB97M-V the triplet of Rh(iPr-amd) is only 7 kJ/mol higher, which is too little to be sure of its spin.", "ωB97M-V": 295.1, "PBE0-D3(BJ)": 315.8, "r²SCAN-D4": 337.4, "ωB97M(2)": 347.0, "CCSD(T)": 338.6}], "agreement": {"margin": 4.0, "all methods": {"on_each_member's_sign": {"agree": 8, "disagree": 0}, "on_each_pair's_order": {"agree": 24, "disagree": 0, "too_close_to_tell": 4}}, "PBE0-D3(BJ) against ωB97M-V": {"on_each_member's_sign": {"agree": 8, "disagree": 0}, "on_each_pair's_order": {"agree": 26, "disagree": 0, "too_close_to_tell": 2}, "mean_difference": 19.2, "mean_absolute_difference_as_percent_of_the_mean_size": 6.5, "mean_absolute_difference_in_changes_between_members_as_percent_of_their_mean_size": 7.7}, "r²SCAN-D4 against ωB97M-V": {"on_each_member's_sign": {"agree": 8, "disagree": 0}, "on_each_pair's_order": {"agree": 25, "disagree": 0, "too_close_to_tell": 3}, "mean_difference": 41.4, "mean_absolute_difference_as_percent_of_the_mean_size": 14.1, "mean_absolute_difference_in_changes_between_members_as_percent_of_their_mean_size": 24.4}, "ωB97M(2) against ωB97M-V": {"on_each_member's_sign": {"agree": 8, "disagree": 0}, "on_each_pair's_order": {"agree": 26, "disagree": 0, "too_close_to_tell": 2}, "mean_difference": 58.6, "mean_absolute_difference_as_percent_of_the_mean_size": 19.9, "mean_absolute_difference_in_changes_between_members_as_percent_of_their_mean_size": 36.4}, "CCSD(T) against ωB97M-V": {"on_each_member's_sign": {"agree": 8, "disagree": 0}, "on_each_pair's_order": {"agree": 25, "disagree": 0, "too_close_to_tell": 3}, "mean_difference": 46.8, "mean_absolute_difference_as_percent_of_the_mean_size": 15.9, "mean_absolute_difference_in_changes_between_members_as_percent_of_their_mean_size": 37.5}}}]}